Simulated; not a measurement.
{"formula": "Tl2SiS3", "space_group": "P-1", "property": "point defect", "of": {"defect": "S on Si's site"}, "method": {"name": "HSE06 supercell at one k-point, with the atoms held where r²SCAN+rVV10 left them after a search in PBEsol, and corrected for its size", "program": "VASP 6.6.1, with our DFT code for the band gap and the permittivities, and pydefect 0.10.1 for the correction", "known_error": "This sort of defect wasn't checked systematically, but donors' levels deeper than 0.1 eV were 0.3 eV from measured ones on average, and anion vacancies' 0.5 eV; it binds localised holes less deeply than our study in r²SCAN, by up to 2 eV in the widest gaps."}, "notes": ["Charges from +2 to −4 were calculated, in a supercell of 48 atoms whose images lie 10.7 Å apart. There, at one mean-value k-point, away from Γ, VASP relaxed 28 defect structures with PBEsol, and then, with r²SCAN+rVV10, the best at each charge that the defect held. A relaxation stops, often at its first step in the second functional, once it is predicted to gain under 4 meV more in the first or 8 meV in the second, and that gain is counted. One that runs out of steps may have up to 50 meV left. The size correction (after Kumagai and Oba) uses a static permittivity of 12 to 22 by axis.", "Only the nearest neighbours are listed, so longer bonds may be left out.", "The remaining notes are on the crystal's structure and ground state.", "The gap in r²SCAN+rVV10 is typically 20 to 30% too narrow, by our tests.", "With spin–orbit coupling a gap in r²SCAN+rVV10 is usually too narrow, so it needn't be nearer the real one than the gap without."], "caution": "Some of these results are doubtful; see the notes after them.", "structure": {"cell": {"a": 6.549, "b": 6.681, "c": 8.328, "alpha": 68.2, "beta": 90.86, "gamma": 68.52}, "sites": [["Tl", "2i", 0.0592, 0.1115, 0.1713], ["Tl", "2i", 0.3112, 0.2574, 0.6098], ["Si", "2i", 0.4538, 0.4318, 0.1789], ["S", "2i", 0.1277, 0.5076, 0.2269], ["S", "2i", 0.2996, 0.7474, 0.5977], ["S", "2i", 0.479, 0.7511, 0.9962]], "relaxed_in": "r²SCAN+rVV10", "starting_structure": "a calculated one from the Materials Project"}, "values": {"host_band_gap_eV": 2.64, "stable_charges": null, "transition_levels": [{"charges": "0/-1", "above_valence_band_eV": 1.35, "below_conduction_band_eV": 1.29}, {"charges": "-1/-2", "above_valence_band_eV": 1.37, "below_conduction_band_eV": 1.27}, {"charges": "-2/-4", "above_valence_band_eV": 2.0, "below_conduction_band_eV": 0.64}]}, "ground_state": {"method": "r²SCAN+rVV10", "program": "our DFT code", "energy_above_hull_meV_per_atom": 0, "magnetic_order": "none"}, "notes_on_the_results": {"notes": ["VASP then ran HSE06 on six of the defect's structures and on the perfect cell, with the atoms held. Those are the states that were stable in r²SCAN or might become so, and the hybrid hasn't tested any other charge. The valence-band top is the perfect cell's highest level, moved by r²SCAN's step from its k-point to the true top, and the gap of 2.6 eV is HSE06's by our DFT code. These values leave out spin–orbit coupling, which narrows the ground state's gap by 0.13 eV.", "The study in r²SCAN has these doubts. A separate search, for the crystal's doping limits, found this defect lower, with a formation energy at the valence-band top of 0.66 eV at a charge of +2. So which charges are stable isn't settled, nor is any level or energy that this undercuts. By a count of its electrons it could be a donor, but no run at a positive charge gave a state that is counted. r²SCAN's valence band lies above HSE06's, and may cover a donor level. So any level near that band may be wrong, and a positive charge may be stable. The hybrid ran only on its structures, so a level beside a charge of +2 isn't settled here either.", "As the Fermi level rises through the gap, the defect's charge seems to go from 0 to −1, then −2, then −4. (0/−1) lies 1.35 eV above the valence-band top and 1.29 eV below the conduction-band bottom. (−1/−2) lies 1.37 eV above the valence-band top and 1.27 eV below the conduction-band bottom. (−2/−4) lies 2.00 eV above the valence-band top and 0.64 eV below the conduction-band bottom. It takes more than one electron at once (negative U), and there the charge −3 lies 0.29 eV higher. No positive state was found to be stable in the gap.", "Counting from the valence-band top, the study from r²SCAN+rVV10's energies, in the same gap, has (0/−1) unsettled at 1.01 eV; (−1/−2) at 1.54 eV; (−2/−4) at 1.88 eV. That study's energy at a charge of −1 isn't plain r²SCAN's, whose self-interaction tends to spread a carrier. The trapped hole's energy is taken from its orbital, as calculated in the same structure without that carrier.", "At a charge of 0, it has 3 S at 2.00 to 2.19 Å, where Si had 4 S at 2.08 to 2.18 Å (of which 1 S is now 3.73 Å away), and lies 1.2 Å off the site. At a charge of −1, with one unpaired electron and 61% of the atoms' spin on two S, it has 2 S at 2.01 Å, where Si had 4 S at 2.08 to 2.18 Å (of which 2 S are now 2.94 to 3.51 Å away), and lies 1.1 Å off the site. At a charge of −2, it has 2 S at 2.08 Å, where Si had 4 S at 2.08 to 2.18 Å (of which 2 S are now 2.93 to 3.36 Å away), and lies 0.9 Å off the site. At a charge of −4, it has 1 S at 2.09 Å, where Si had 4 S at 2.08 to 2.18 Å (of which 3 S are now 2.96 to 3.53 Å away), and lies 1.2 Å off the site, and 2 S atoms have moved 0.7 to 0.9 Å away from the defect's site.", "With self-interaction taken out, the study in r²SCAN traps a hole 1.54 eV from the valence-band top, at a charge of −1. Methods can differ by half an eV or more on such a carrier, even on one structure.", "At a charge of −4 at least one starting structure didn't settle, or rearranged the whole cell, and is left out. At a charge of +2, r²SCAN+rVV10's own state would be stable. It is left out, since this method can't put a further hole's energy on the same footing as the trapped first one's, so the defect may well turn positive.", "The charge −1 is stable by only 0.01 eV, which is within this method's error, so it may not be stable at all. In such a compound of Tl, HSE06's gap may be too wide as well as too narrow, and the levels' depths err with it.", "The remaining notes are on the crystal's structure and ground state.", "Learned potentials relaxed some other structures of this formula and put them higher, and DFT didn't calculate them, so one may still be lower."]}, "run_times": {"this_property": ["Our DFT code, r²SCAN single point (12 atoms, 36 k-points): 9 s on 4 vCPUs (AMD EPYC).", "Our DFT code, r²SCAN single point (12 atoms, 120 k-points): 8 s on 16 vCPUs (AMD EPYC).", "Our DFT code, r²SCAN single point with band energies, 2 runs (12 atoms, 36 k-points): 6 s (bands at 53 k-points) and 10 s (bands at 102 k-points) on 16 vCPUs (AMD EPYC).", "Our DFT code, r²SCAN single point with band energies, 2 runs (12 atoms, 36 k-points): 12 s (bands at 15 k-points) and 16 s (bands at 30 k-points) on 4 vCPUs (AMD EPYC).", "Our DFT code, HSE06 single point with band energies (12 atoms, 36 k-points, bands at 4 k-points): 2.4 min on 16 vCPUs (AMD EPYC).", "Our DFT code, r²SCAN single point with band energies (12 atoms, 60 k-points, bands at 4 k-points): 11 s on 4 vCPUs (AMD EPYC).", "Our DFT code, r²SCAN DFPT Γ-point phonons, permittivity and Born charges with their ground state (12 atoms, 48 k-points, further k-points of its own for the field's response): 44 s on 16 vCPUs (AMD EPYC).", "Our DFT code, r²SCAN DFPT Γ-point phonons with their ground state (12 atoms, 210 k-points): 83 s on 16 vCPUs (AMD EPYC).", "pydefect, finite-size charge corrections, 42 runs: 2 to 6 s each on 4 vCPUs (AMD EPYC), summing to 1.9 min.", "Its runs, timed or not, include those on the perfect crystal, and the semilocal search for the defect's structures."]}}